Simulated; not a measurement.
{"material": "amorphous B₇₈H₁₂Si₁₀ at 2.146 g/cm³", "nominal_atomic_percent": {"B": 78.0, "H": 12.0, "Si": 10.0}, "how_its_cells_were_made": "Learned potentials (NEPs) cooled 6 melts of about 109 atoms (starting temperature 2100 to 2300 K) at 4.7 to 21 K/ps, at the stated density. Of several coolings of each, the amorphous one of lowest energy was annealed by the learned potential PET-MAD. The amorphous ones were 6 from NEP89. VASP, in r²SCAN+rVV10 without spin, then relaxed each glass's atoms at 0 K. Springs hindered gas molecules from forming while it was hot. The density is an input. So fast a quench leaves far more dangling bonds than a real film has, and the composition may really crystallise or unmix.", "cell": "Number 5 of 6. One cell's values scatter about the glass's.", "atoms_in_the_cell": {"B": 85, "H": 13, "Si": 11}, "structure": {"method": "A learned potential's quench, last relaxed in r²SCAN+rVV10 by our DFT code.", "cubic_cell_side_angstrom": 9.865, "positions_angstrom": {"B": [[8.03, 9.46, 0.59], [7.71, 1.85, 2.61], [9.31, 6.3, 9.81], [5.2, 0.31, 7.81], [4.81, 1.24, 3.29], [0.3, 5.29, 1.06], [3.37, 2.62, 6.59], [4.58, 6.14, 3.81], [6.44, 0.59, 5.48], [8.65, 6.28, 1.77], [5.73, 1.96, 8.43], [5.44, 3.04, 1.64], [4.86, 0.7, 9.49], [4.21, 6.16, 8.08], [2.08, 3.86, 6.52], [4.83, 3.29, 5.71], [0.51, 3.54, 5.81], [8.54, 1.04, 9.52], [7.77, 8.58, 3.3], [6.62, 8.92, 7.85], [6.65, 0.81, 7.13], [9.6, 3.62, 1.01], [2.59, 9.14, 5.24], [0.89, 9.4, 5.27], [6.71, 6.03, 1.4], [6.16, 9.6, 0.71], [8.25, 9.45, 8.61], [3.93, 4.6, 8.83], [5.23, 8.69, 1.83], [5.54, 5.05, 8.26], [6.15, 2.4, 3.27], [6.08, 8.19, 3.21], [4.86, 0.44, 4.8], [5.52, 2.03, 4.77], [2.9, 6.7, 3.61], [3.13, 7.4, 5.18], [9.6, 4.58, 9.42], [5.85, 4.37, 6.59], [6.0, 8.95, 4.79], [3.83, 6.12, 2.25], [3.97, 7.54, 1.27], [7.55, 4.98, 2.55], [8.1, 3.41, 1.91], [2.68, 5.32, 7.7], [3.77, 6.37, 6.39], [6.63, 4.3, 1.21], [4.73, 9.29, 3.39], [2.94, 3.45, 8.06], [0.42, 0.3, 2.52], [0.63, 0.95, 4.13], [9.28, 0.5, 5.27], [0.83, 5.23, 5.88], [7.94, 3.82, 9.82], [8.68, 0.59, 3.39], [3.13, 8.55, 3.71], [1.5, 9.32, 3.71], [7.59, 6.73, 0.03], [8.97, 9.09, 2.03], [5.4, 8.98, 9.06], [1.52, 6.29, 4.64], [5.88, 1.89, 0.33], [7.42, 1.18, 0.95], [7.92, 9.43, 4.8], [7.36, 2.31, 9.41], [2.43, 3.29, 3.72], [5.39, 6.02, 6.78], [6.69, 5.21, 9.58], [2.44, 7.68, 2.27], [6.1, 1.42, 2.02], [2.63, 5.3, 5.84], [5.45, 6.87, 2.22], [1.18, 2.58, 4.63], [0.41, 7.72, 4.37], [9.07, 7.53, 2.86], [7.92, 1.44, 7.99], [7.12, 8.35, 9.44], [8.47, 7.69, 4.6], [0.77, 8.28, 2.51], [4.64, 5.12, 5.3], [9.24, 4.63, 2.4], [3.25, 3.71, 5.17], [3.55, 9.04, 2.03], [9.38, 8.58, 5.77], [4.85, 3.3, 7.73], [8.2, 5.42, 8.83]], "H": [[0.13, 5.84, 6.63], [8.2, 5.56, 7.64], [0.46, 4.18, 8.57], [9.51, 3.47, 6.69], [1.76, 5.87, 8.2], [7.01, 4.17, 6.4], [9.77, 1.32, 9.6], [7.12, 5.03, 3.66], [7.79, 6.78, 5.09], [0.12, 7.21, 9.21], [2.34, 2.78, 8.85], [1.45, 5.53, 1.27], [7.82, 2.81, 5.42]], "Si": [[6.3, 7.7, 6.32], [8.68, 2.04, 6.32], [2.2, 9.29, 8.44], [3.43, 0.58, 6.71], [0.66, 4.52, 3.89], [0.82, 1.79, 1.16], [4.2, 4.53, 1.02], [9.84, 8.58, 7.79], [3.0, 0.6, 0.63], [3.89, 7.74, 9.18], [3.47, 2.44, 2.29]]}}, "density": {"method": "It's an input.", "g_per_cm3": 2.15}, "pressure": {"method": "The static pressure at that density, in r²SCAN+rVV10 by our DFT code.", "known_error": "It was within 1.5 GPa of VASP's in 19 films. It depends on the quench, and isn't a prediction of a deposited film's stress.", "gpa": -2.3}, "thermal_conductivity": {"method": "Calculated by the harmonic theory of Allen and Feldman, in r²SCAN+rVV10 without spin, by our plane-wave PAW DFT code. That relaxed the cell's atoms again at its volume, to 0.003 eV/Å, and found its force constants by perturbation theory, at 500 eV and the k-point (¼, ¼, ¼). They were interpolated to 4×4×4 wavevectors. The long-ranged forces of the Born charges are left out in this cell, where the filled and empty levels at that k-point, which may be a defect's, lie within 0.5 eV, and the levels there are smeared by 0.05 eV. A mode's diffusivity sums its couplings to the others by the heat flux, and we gave that sum's delta function a Gaussian's standard deviation of 1.9 meV, which is four spacings of the lower half of the modes. The modes have Bose–Einstein statistics, and the structure is frozen at every temperature. Anharmonicity, the long free paths of sound waves, any electrons' heat and a film's interfaces are left out.", "known_error": "It failed its check, and can read far too low. For 17 films of silicon nitride, silicon and carbon at room temperature, it gave a median 0.7 of the measured value, and 0.4 to 1.0 for eight in ten. It told them apart no better than one constant does. Hydrogenated silicon came out at a third of the measured value, and a bulk diamond-like carbon at under a tenth. Three carbon films read 0.8 to 1.5 at room temperature, and 0.4 to 0.9 at 100 K.", "cautions": ["Some of these results are doubtful; see the notes after them."], "at_300_k_w_per_m_k": 0.97, "along_x_y_and_z_at_300_k_w_per_m_k": [0.843, 1.05, 1.02], "by_temperature_w_per_m_k": {"100 K": 0.385, "150 K": 0.596, "200 K": 0.759, "250 K": 0.88, "300 K": 0.97, "400 K": 1.09, "500 K": 1.16, "600 K": 1.2}, "notes_on_the_results": {"cautions": ["In this cell, halving or doubling the Gaussian changes the value at 100 K by 21%."]}}, "run_times": ["r²SCAN+rVV10 relaxation, perturbation theory and Allen–Feldman sums in our DFT code (109 atoms): 369 s on 16 vCPUs (AMD EPYC)."]}